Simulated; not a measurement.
{"material": "amorphous SiO₂/largely crystalline HfO₂ with an oxide layer of 50% La and 50% Nb, at 10.9×10¹⁴ cations/cm²", "family": "thinner and thicker dipole layers between amorphous silica and largely crystalline hafnia", "design": {"dopant": "La", "codopant": "Nb", "share": 50, "cations": 12}, "added_cations_1e14_per_cm2": {"La": 5.44, "Nb": 5.44}, "method": "Learned potentials made this structure. NEP89 quenched the two films, and PET-MAD relaxed them, and then, with every mass set to 25 u, melted the middle of the stack at 5000 K, held it at 3200 K for 4.5 ps, cooled it to 1400 K in 9 ps and then to 100 K, and relaxed it. r²SCAN at 500 eV (PAW, Γ point, dipole correction) then relaxed it for up to 12 steps, towards 0.12 eV/Å. Atoms tagged 0 stayed where the potentials put them, and those tagged 2 moved as one body. The undoped stacks' and crystalline oxides' values were calculated beforehand in the DFT code, with the same PAW files. A threshold shift is the vacuum step of a blank, which is the same stack with a layer of HfO₂, less this stack's. The blank's layer has as many cations as this one. What HSE06 adds to the blank is taken from a blank with eight. No cell was tested for whether bonds still join the silica to the hafnia.", "check_against_measurements": "At this dose the method failed its check. With La, Al and Y, mean shifts from the blank were 0.37 V off, where predicting no shift gives 0.29, though the three came out in the measured order. From the stack with no layer, which wasn't the check's zero, they were 0.20 V off. The measured values were interpolated or scaled from other doses, and the other elements and quantities are unchecked at this one. Measured with La alone, in other stacks: −55 mV for each 10¹⁴/cm² (Suarez-Segovia et al., IEEE Electron Device Letters), and −0.35 V from a cap of unknown dose (Sato et al., VLSI Symposium 2008). No measured shift was compared for Nb.", "limits": "There is no silicon channel, gate metal or fixed charge, and the layer was put at the interface by hand. The potentials have no explicit long-range electrostatics. PET-MAD's energies favour large dipoles more than r²SCAN's do, so it probably exaggerates differences between layers. The slab's free faces can set its gap. The melt's height is fixed by an assumed volume for each oxide, which the added thickness mostly repeats.", "note": "This is one small glass. Its step scatters from glass to glass by 0.6 to 1.2 V, depending on the layer, so only the mean of many is a prediction. A state's shares are as the DFT code divides it among the atoms, and another division would give other shares.", "zero_of_the_shifts": "The blank only adds HfO₂ to HfO₂, which should shift nothing, yet its vacuum step lies 0.41 ± 0.05 V from that of the stack with no layer, for an unknown cause. So the zero of these shifts is unsure by about that much, and those from the blank were mostly more negative than the measured ones.", "threshold_shift_of_all_cells_V": {"mean": -0.447, "standard_error": 0.075, "cells": 128, "mean_from_the_stack_with_no_layer": -0.037}, "r2SCAN": {"vacuum_step_hafnia_less_silica_eV": -1.337, "slab_gap_eV": 3.375, "highest_filled_state_shares": {"O": 0.95, "Si": 0.0, "Hf": 0.04, "Nb": 0.0, "La": 0.0}, "lowest_empty_state_shares": {"O": 0.35, "Si": 0.0, "Hf": 0.09, "Nb": 0.51, "La": 0.05}, "threshold_shift_V": -0.411, "largest_force_left_eV_per_angstrom": 0.309, "dopants": {"La": {"effective_coordination_number": 5.82, "oxygen_bond_angstrom": 2.44, "share_of_its_oxygens_on_Si": 0.25, "share_of_its_oxygens_on_Hf": 0.44}, "Nb": {"effective_coordination_number": 4.72, "oxygen_bond_angstrom": 1.926, "share_of_its_oxygens_on_Si": 0.24, "share_of_its_oxygens_on_Hf": 0.38}}, "Si_O_Si_bridges": 43, "oxygens_on_one_Si": 10, "O_O_bonds": 0}, "structure_from_the_learned_potentials": {"cell_angstrom": [10.5, 10.5, 31.0], "elements": "O Si O O O Si Si Si Si O O Si O O O O Si O O O O O O Si O Si O O O O O Si O O O O Si O O Si O O Si O Si Si O O O Si Si Si Si O Si Si O Si O O O Si Si O O O O O O O O O O Hf O O O Hf Hf Hf O O O Hf O O O O Hf Hf Hf Hf O Hf Hf O O O O O Hf Hf O O O Hf Hf Hf O O O O O O O Hf O O O O O O O Hf O O Hf Hf Hf O O Hf O O O O Hf O O O O O O Hf O O Nb O O O Nb La O O O La O O Nb O Nb La La O O O Nb O O O O O O La O O O La O Nb", "tags": "100111011111110000011000110101110111101010111000010100011101000001110001222211122121211111112122112221212221222211121112211212122111221122112212111111111111111111111111111111111111", "positions_angstrom": [[4.625, 9.333, 12.772], [4.524, 10.298, 5.78], [1.972, 4.996, 6.326], [3.153, 0.151, 9.52], [1.578, 4.866, 10.378], [2.789, 1.179, 10.692], [3.104, 3.962, 6.896], [0.667, 5.673, 11.432], [5.459, 8.876, 11.408], [0.959, 8.801, 10.123], [10.261, 4.78, 12.44], [0.782, 9.583, 11.569], [3.92, 1.332, 11.86], [7.642, 3.378, 10.62], [4.598, 0.019, 7.418], [3.506, 0.895, 5.117], [0.924, 6.164, 6.791], [7.426, 4.479, 6.173], [9.435, 8.549, 8.49], [10.203, 3.65, 15.842], [7.046, 9.237, 11.599], [1.912, 10.171, 6.722], [0.801, 6.593, 8.36], [9.848, 1.529, 6.124], [0.042, 0.543, 14.5], [5.523, 5.856, 11.133], [3.828, 8.836, 5.556], [7.911, 1.126, 12.096], [4.62, 3.964, 6.229], [5.179, 0.982, 14.103], [4.28, 4.856, 10.739], [0.066, 7.666, 9.358], [3.237, 8.404, 8.075], [5.989, 2.853, 12.564], [6.156, 5.526, 12.542], [5.891, 6.797, 16.147], [4.264, 10.131, 14.174], [7.57, 10.186, 7.373], [8.425, 3.198, 13.377], [2.565, 8.672, 6.6], [9.661, 9.695, 11.846], [9.697, 3.078, 6.531], [7.533, 2.725, 12.09], [4.972, 7.36, 11.232], [1.296, 10.283, 15.147], [2.15, 1.126, 6.0], [9.974, 0.565, 7.438], [9.91, 5.659, 6.407], [6.497, 2.114, 6.76], [3.002, 4.258, 9.922], [7.138, 0.727, 6.19], [8.27, 10.26, 11.264], [8.919, 4.444, 6.879], [8.658, 4.427, 8.498], [4.135, 9.626, 8.703], [7.324, 4.457, 9.421], [5.24, 9.386, 9.855], [4.622, 2.145, 13.068], [6.092, 4.233, 8.375], [1.767, 6.374, 12.399], [2.488, 2.455, 6.896], [8.942, 10.105, 8.256], [6.124, 3.7, 6.832], [1.508, 7.546, 6.117], [8.492, 1.073, 5.345], [6.794, 5.822, 10.096], [8.516, 0.173, 9.719], [10.151, 6.672, 10.603], [3.309, 4.565, 8.362], [6.03, 0.002, 5.244], [0.724, 1.404, 5.267], [2.737, 2.668, 10.084], [3.65, 2.782, 24.065], [5.4, 3.898, 24.346], [0.154, 5.308, 23.864], [5.394, 5.269, 25.815], [1.877, 4.153, 22.123], [7.188, 0.189, 21.781], [7.096, 5.652, 21.73], [7.153, 1.315, 25.456], [7.151, 0.059, 23.874], [6.825, 2.926, 15.668], [1.899, 0.019, 25.828], [2.011, 8.143, 20.568], [7.148, 8.032, 24.057], [6.77, 6.744, 19.958], [3.568, 6.898, 19.99], [2.019, 1.429, 21.948], [10.486, 0.233, 21.792], [3.743, 0.368, 21.775], [0.182, 5.61, 21.699], [3.631, 5.524, 21.742], [3.639, 5.309, 23.865], [2.016, 2.83, 20.471], [8.904, 3.897, 24.349], [8.897, 5.272, 25.816], [1.43, 8.84, 12.832], [5.297, 6.734, 21.964], [8.906, 0.02, 25.826], [5.401, 0.02, 25.829], [5.398, 9.15, 24.356], [5.346, 8.114, 20.41], [3.647, 0.058, 23.872], [1.682, 9.399, 22.112], [0.153, 2.782, 24.067], [3.644, 6.56, 25.45], [1.901, 3.9, 24.353], [8.919, 2.913, 20.595], [0.152, 0.06, 23.868], [0.147, 8.034, 24.06], [5.404, 2.462, 25.876], [1.893, 7.712, 25.88], [9.147, 4.144, 22.213], [0.466, 7.055, 20.042], [5.441, 9.389, 22.2], [3.652, 1.313, 25.456], [9.365, 5.686, 17.991], [6.88, 9.513, 20.091], [9.461, 10.246, 19.654], [1.903, 2.462, 25.883], [5.398, 7.71, 25.878], [8.884, 6.59, 21.614], [8.179, 5.641, 14.724], [7.146, 6.563, 25.445], [3.758, 1.62, 20.03], [7.143, 5.308, 23.86], [5.436, 2.957, 20.532], [8.899, 9.15, 24.352], [0.153, 1.311, 25.456], [7.234, 4.081, 20.51], [3.698, 9.457, 20.31], [7.713, 0.218, 18.568], [7.155, 2.783, 24.062], [8.894, 7.712, 25.877], [5.793, 3.319, 18.553], [0.229, 4.272, 20.043], [1.896, 9.15, 24.353], [3.646, 8.033, 24.066], [7.247, 1.566, 20.09], [8.853, 1.48, 22.057], [1.897, 5.27, 25.827], [8.902, 2.463, 25.883], [8.91, 9.447, 22.203], [0.147, 6.564, 25.45], [3.675, 4.156, 20.215], [5.329, 4.188, 22.199], [1.718, 7.25, 14.104], [7.613, 8.828, 17.706], [3.844, 1.724, 16.679], [9.286, 2.735, 18.49], [0.276, 0.779, 18.398], [3.568, 10.392, 18.009], [9.267, 0.51, 17.196], [0.411, 6.052, 14.682], [1.964, 6.714, 22.049], [2.293, 3.05, 15.757], [1.467, 2.35, 18.367], [1.451, 0.461, 16.667], [10.403, 4.261, 17.91], [1.666, 4.854, 17.387], [5.513, 2.595, 16.93], [8.362, 0.958, 14.901], [3.762, 6.203, 17.427], [4.529, 9.357, 15.586], [6.14, 0.721, 17.416], [2.718, 0.186, 14.367], [6.216, 8.583, 16.413], [0.22, 1.676, 20.336], [4.901, 8.406, 18.106], [5.472, 1.447, 21.951], [3.766, 3.231, 13.873], [1.4, 9.843, 19.089], [3.202, 6.629, 14.986], [5.843, 4.954, 14.553], [4.397, 4.227, 16.43], [1.421, 0.584, 11.356], [1.292, 8.684, 15.406], [8.824, 7.664, 19.445], [7.2, 9.436, 15.1], [9.562, 4.671, 14.274]]}, "structure_after_r2SCAN": {"cell_angstrom": [10.5, 10.5, 31.0], "elements": "O Si O O O Si Si Si Si O O Si O O O O Si O O O O O O Si O Si O O O O O Si O O O O Si O O Si O O Si O Si Si O O O Si Si Si Si O Si Si O Si O O O Si Si O O O O O O O O O O Hf O O O Hf Hf Hf O O O Hf O O O O Hf Hf Hf Hf O Hf Hf O O O O O Hf Hf O O O Hf Hf Hf O O O O O O O Hf O O O O O O O Hf O O Hf Hf Hf O O Hf O O O O Hf O O O O O O Hf O O Nb O O O Nb La O O O La O O Nb O Nb La La O O O Nb O O O O O O La O O O La O Nb", "tags": "100111011111110000011000110101110111101010111000010100011101000001110001222211122121211111112122112221212221222211121112211212122111221122112212111111111111111111111111111111111111", "positions_angstrom": [[4.71, 9.093, 12.534], [4.524, 10.298, 5.78], [1.972, 4.996, 6.326], [3.062, 0.082, 9.462], [1.528, 4.843, 10.251], [2.754, 1.112, 10.635], [3.104, 3.962, 6.896], [0.66, 5.648, 11.328], [5.528, 8.703, 11.158], [0.961, 8.755, 10.153], [10.299, 4.665, 12.276], [0.78, 9.522, 11.603], [4.022, 1.236, 11.65], [7.721, 2.997, 10.403], [4.598, 0.019, 7.418], [3.506, 0.895, 5.117], [0.924, 6.164, 6.791], [7.426, 4.479, 6.173], [9.435, 8.549, 8.49], [10.357, 3.407, 15.596], [7.141, 8.89, 11.378], [1.912, 10.171, 6.722], [0.801, 6.593, 8.36], [9.848, 1.529, 6.124], [0.177, 0.344, 14.253], [5.364, 5.806, 11.09], [3.828, 8.836, 5.556], [7.703, 0.838, 12.036], [4.62, 3.964, 6.229], [5.328, 0.785, 13.816], [4.205, 4.708, 10.754], [0.057, 7.659, 9.351], [3.237, 8.404, 8.075], [6.07, 2.845, 12.394], [5.573, 5.987, 12.64], [6.025, 6.548, 15.929], [4.411, 9.93, 13.922], [7.57, 10.186, 7.373], [8.604, 2.917, 13.096], [2.565, 8.672, 6.6], [9.65, 9.615, 11.858], [9.697, 3.078, 6.531], [7.591, 2.465, 11.919], [4.983, 7.298, 10.581], [1.437, 10.052, 14.839], [2.15, 1.126, 6.0], [9.974, 0.565, 7.438], [9.91, 5.659, 6.407], [6.497, 2.114, 6.76], [2.941, 4.18, 9.885], [7.138, 0.727, 6.19], [8.256, 10.049, 11.194], [8.919, 4.444, 6.879], [8.658, 4.427, 8.498], [4.135, 9.626, 8.703], [7.338, 4.278, 9.437], [5.319, 9.551, 9.78], [4.739, 2.0, 12.867], [6.092, 4.233, 8.375], [1.774, 6.337, 12.284], [2.488, 2.455, 6.896], [8.942, 10.105, 8.256], [6.124, 3.7, 6.832], [1.508, 7.546, 6.117], [8.492, 1.073, 5.345], [6.83, 5.441, 10.43], [8.554, 0.141, 9.724], [10.106, 6.652, 10.567], [3.309, 4.565, 8.362], [6.03, 0.002, 5.244], [0.724, 1.404, 5.267], [2.621, 2.603, 10.048], [3.858, 2.563, 23.71], [5.609, 3.68, 23.992], [0.362, 5.09, 23.51], [5.602, 5.051, 25.46], [2.094, 3.936, 21.762], [7.395, -0.048, 21.437], [7.282, 5.421, 21.377], [7.361, 1.097, 25.101], [7.359, -0.16, 23.519], [6.998, 2.665, 15.336], [2.108, -0.199, 25.473], [2.203, 7.912, 20.249], [7.356, 7.814, 23.702], [6.949, 6.49, 19.609], [3.757, 6.66, 19.667], [2.245, 1.221, 21.608], [10.685, -0.012, 21.433], [3.95, 0.148, 21.426], [0.378, 5.386, 21.353], [3.833, 5.297, 21.39], [3.847, 5.091, 23.51], [2.23, 2.601, 20.123], [9.112, 3.679, 23.994], [9.105, 5.054, 25.462], [1.384, 8.773, 12.89], [5.488, 6.517, 21.629], [9.114, -0.199, 25.471], [5.609, -0.198, 25.474], [5.606, 8.932, 24.002], [5.552, 7.892, 20.068], [3.856, -0.161, 23.518], [1.882, 9.18, 21.776], [0.361, 2.564, 23.712], [3.852, 6.342, 25.095], [2.109, 3.681, 23.998], [9.124, 2.666, 20.269], [0.36, -0.158, 23.514], [0.355, 7.816, 23.705], [5.612, 2.244, 25.521], [2.101, 7.494, 25.525], [9.369, 3.911, 21.872], [0.666, 6.822, 19.713], [5.654, 9.168, 21.852], [3.86, 1.094, 25.101], [9.506, 5.43, 17.688], [7.098, 9.254, 19.76], [9.652, 10.024, 19.327], [2.112, 2.244, 25.528], [5.607, 7.492, 25.523], [9.073, 6.348, 21.257], [8.213, 5.364, 14.431], [7.354, 6.344, 25.09], [3.97, 1.384, 19.684], [7.352, 5.09, 23.506], [5.646, 2.711, 20.193], [9.107, 8.932, 23.998], [0.361, 1.093, 25.102], [7.443, 3.831, 20.192], [3.888, 9.214, 19.997], [7.9, -0.04, 18.243], [7.363, 2.565, 23.707], [9.102, 7.494, 25.522], [6.076, 3.001, 18.233], [0.416, 4.038, 19.718], [2.105, 8.932, 23.998], [3.854, 7.815, 23.711], [7.45, 1.31, 19.764], [9.065, 1.243, 21.723], [2.106, 5.052, 25.472], [9.11, 2.244, 25.528], [9.113, 9.211, 21.857], [0.355, 6.346, 25.095], [3.895, 3.938, 19.836], [5.523, 3.968, 21.847], [1.755, 7.036, 14.068], [7.815, 8.581, 17.366], [4.057, 1.426, 16.376], [9.508, 2.437, 18.173], [0.449, 0.572, 18.064], [3.712, 10.105, 17.673], [9.45, 0.249, 16.88], [0.386, 5.902, 14.562], [2.167, 6.497, 21.725], [2.432, 2.76, 15.565], [1.663, 2.161, 18.047], [1.594, 0.32, 16.358], [10.58, 4.029, 17.613], [1.825, 4.642, 17.139], [5.719, 2.311, 16.612], [8.484, 0.685, 14.65], [3.955, 5.886, 17.273], [4.688, 9.132, 15.314], [6.396, 0.43, 17.004], [2.881, -0.006, 14.132], [6.384, 8.34, 16.111], [0.439, 1.447, 20.011], [5.101, 8.188, 17.84], [5.68, 1.224, 21.619], [3.86, 3.04, 13.69], [1.582, 9.616, 18.777], [3.2, 6.317, 14.926], [5.872, 4.769, 14.333], [4.58, 3.939, 16.218], [1.441, 0.515, 11.399], [1.461, 8.5, 15.359], [9.017, 7.41, 19.082], [7.344, 9.121, 14.753], [9.641, 4.431, 14.068]]}, "run_times": ["melt and quench of 2 cells with the learned potential PET-MAD, 64 runs (180 atoms): 2,250 to 5,180 s each on 4 vCPUs (AMD EPYC, Intel Xeon).", "r²SCAN relaxation, 128 runs (180 atoms): 137 to 967 s each on 16 vCPUs (AMD EPYC, Intel Xeon).", "HSE06 single point, 4 runs (180 atoms): 591 to 1,078 s each on 16 vCPUs (AMD EPYC, Intel Xeon)."]}